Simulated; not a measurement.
{"formula": "GaAl3P4", "space_group": "P-43m", "property": "a dopant's or impurity's charge states, levels and formation energy", "of": {"defect": "interstitial C"}, "series": ["Guests between the atoms in GaAl3P4 (P-43m)", "C between the atoms in different crystals"], "results": {"r²SCAN": {"method": {"name": "r²SCAN supercell at one k-point, searched from several starting structures in PBEsol, corrected for its size, and set against HSE06's band edges, with the energies of the states that are stable or nearly so from a larger supercell of 96 atoms", "program": "VASP 6.6.1 for the supercells and the alignment of the band edges, and our DFT code for the host's permittivities, gap in HSE06 and competing phases, with our own scripts for the search, the relaxations and the size correction", "known_error": "As it's run here, against 10 measured levels of interstitials (all in Si or Ge), this method was 0.08 eV off on average, or 7% of the gap (18% at worst), where guessing mid-gap is 27% off. Any that it didn't find in the gap (2) count as at its edge. That passed our mark. The tests of the method as it's run here weren't blind: the calculation, and our rules for which values count, were refined after results on those cases had been seen, though nothing was fitted to them. Formation energies were checked only for 8 interstitial 3d metals in Si, and were 0.43 eV (16%) from measured ones on average, and mostly too low.", "formation_energies": "They are VASP's, all raised by 0.07 eV, which is our DFT code's difference from it on single points at a charge of 0, each with its own elements. That is because VASP's PAW files here are lighter."}, "values": {"host_band_gap_in_HSE06_eV": 2.31, "stable_charges": [2, 1, 0, -1, -2], "transition_levels": [{"charges": "+2/+1", "above_valence_band_eV": 0.21, "below_conduction_band_eV": 2.09}, {"charges": "+1/0", "above_valence_band_eV": 0.83, "below_conduction_band_eV": 1.48}, {"charges": "0/-1", "above_valence_band_eV": 1.86, "below_conduction_band_eV": 0.45}, {"charges": "-1/-2", "above_valence_band_eV": 2.07, "below_conduction_band_eV": 0.24}], "formation_energy_with_fermi_level_at_valence_band_top_eV": {"+4": 4.11, "+3": 3.91, "+2": 3.28, "+1": 3.49, "0": 4.32, "-1": 6.18, "-2": 8.25}, "formation_energy_with_fermi_level_in_mid_gap_eV": 4.32, "growth_for_these_energies": {"favours_the_defect": "most", "chemical_potentials_from_elements_at_0_K_eV": {"C": 0.0}, "in_equilibrium_with": ["elemental C"]}, "unpaired_electrons": {"+2": 0, "+1": 1, "0": 2, "-1": 1, "-2": 0}}, "bader_charges": {"method": "Bader's partition of r²SCAN's density in our DFT code, on VASP's structures and spins, in units of e. They are usually much smaller than formal charges.", "by_the_cell's_charge": {"+2": {"guest": -2.06, "nearest_neighbours": [{"element": "P", "count": 1, "mean_charge": 0.74, "in_the_perfect_crystal": -1.89}]}, "+1": {"guest": -2.11, "nearest_neighbours": [{"element": "Al", "count": 2, "mean_charge": 2.27, "in_the_perfect_crystal": 2.21}, {"element": "P", "count": 1, "mean_charge": 0.4, "in_the_perfect_crystal": -1.89}]}, "0": {"guest": -2.15, "nearest_neighbours": [{"element": "Al", "count": 2, "mean_charge": 2.27, "in_the_perfect_crystal": 2.21}, {"element": "P", "count": 1, "mean_charge": 0.02, "in_the_perfect_crystal": -1.89}]}, "−1": {"guest": -2.6, "nearest_neighbours": [{"element": "Al", "count": 3, "mean_charge": 2.26, "in_the_perfect_crystal": 2.21}, {"element": "P", "count": 1, "mean_charge": -0.01, "in_the_perfect_crystal": -1.89}]}, "−2": {"guest": -2.59, "nearest_neighbours": [{"element": "Al", "count": 3, "mean_charge": 2.26, "in_the_perfect_crystal": 2.21}, {"element": "P", "count": 1, "mean_charge": -0.5, "in_the_perfect_crystal": -1.89}]}}}, "second_code": {"method": "Our DFT code repeated the stable states in r²SCAN as single points on VASP's structures and spins, with its own PAW files and its own energies of the elements. It then searched each for a lower electronic state, with the spin free and the atoms held. The structures, the band edges, any change in a larger supercell and any hydrogen-like estimate are taken from the first calculation, so those aren't checked.", "levels_above_valence_band": {"(+2/+1)": {"VASP_eV": 0.21, "dft_eV": 0.24, "difference_as_percent_of_the_gap": 1.0}, "(+1/0)": {"VASP_eV": 0.83, "dft_eV": 0.84, "difference_as_percent_of_the_gap": 0.5}, "(0/−1)": {"VASP_eV": 1.86, "dft_eV": 1.82, "difference_as_percent_of_the_gap": -1.7}, "(−1/−2)": {"VASP_eV": 2.07, "dft_eV": 2.05, "difference_as_percent_of_the_gap": -1.0}}, "formation_energy_from_the_elements_in_mid_gap": {"VASP_eV": 4.25, "dft_eV": 4.32, "difference_as_percent": 1.8}, "search_by_charge": {"+2": "It found no state more than 0.05 eV lower.", "+1": "It found no state more than 0.05 eV lower.", "0": "It found no state more than 0.05 eV lower.", "−1": "It found no state more than 0.05 eV lower.", "−2": "It found no state more than 0.05 eV lower."}}, "g0w0": {"method": "Our DFT code ran G₀W₀ from r²SCAN, without spin–orbit coupling, on the host's own cell, with a k-mesh of 3×3×3, and on the defect's closed shells, with the supercell's 48 sites and one k-point. A closed shell's quasiparticle gives the level with the atoms held, and our own code corrects that for the cell's size, taking its charge as a point. VASP's energy of the relaxation that follows is added where an electron leaves, and subtracted where one arrives. A level that takes several electrons at once is the mean of its steps. These levels weren't converged in the cell's size or checked against measurements, and a d or f level can depend strongly on the functional from which G₀W₀ starts.", "host's_gap_eV": 2.62, "levels": {"(+2/+1)": {"r²SCAN's_level_as_percent_of_HSE06's_gap": 9, "G₀W₀'s_level_above_its_valence_band_eV": 0.39, "as_percent_of_its_gap": 15, "steps": [{"from_charge": 2, "to_charge": 1, "G₀W₀'s_level_with_the_atoms_held_eV": 0.74, "r²SCAN's_relaxation_energy_eV": 0.42, "change_in_a_larger_supercell_eV": 0.07}]}, "(−1/−2)": {"r²SCAN's_level_as_percent_of_HSE06's_gap": 90, "G₀W₀'s_level_above_its_valence_band_eV": 2.25, "as_percent_of_its_gap": 86, "steps": [{"from_charge": -2, "to_charge": -1, "G₀W₀'s_level_with_the_atoms_held_eV": 2.05, "r²SCAN's_relaxation_energy_eV": 0.25, "change_in_a_larger_supercell_eV": -0.05}]}}}}, "HSE06": {"method": {"name": "HSE06 supercell at one k-point, with the atoms relaxed from where r²SCAN left them after a search in PBEsol, and corrected for its size, with r²SCAN's changes of energy in a larger supercell of 96 atoms", "program": "Our DFT code, after the semilocal runs in VASP 6.6.1, with our own scripts for the search, the relaxations and the size correction", "known_error": "As it's run here, against 9 measured levels of interstitials (all in Si or Ge), this method was 0.13 eV off on average, or 12% of the gap (28% at worst), where guessing mid-gap is 26% off. Any that it didn't find in the gap (2) count as at its edge. That missed our pass mark, since it lacked over a fifth of the levels. It gave no value for 1 more. The tests of the method as it's run here weren't blind: the calculation, and our rules for which values count, were refined after results on those cases had been seen, though nothing was fitted to them."}, "values": {"host_band_gap_eV": 2.31, "stable_charges": [2, 1, 0, -1, -2], "transition_levels": [{"charges": "+2/+1", "above_valence_band_eV": 0.19, "below_conduction_band_eV": 2.11}, {"charges": "+1/0", "above_valence_band_eV": 0.81, "below_conduction_band_eV": 1.5}, {"charges": "0/-1", "above_valence_band_eV": 1.7, "below_conduction_band_eV": 0.6}, {"charges": "-1/-2", "above_valence_band_eV": 2.03, "below_conduction_band_eV": 0.28}], "capture_of_a_carrier": {"charge_before": 1, "captures": "electron", "zero_phonon_line_eV": 1.5, "relaxation_energy_eV": 0.38, "mean_phonon_energy_meV": 61, "huang_rhys_factor": 6.3, "classical_barrier_to_nonradiative_capture_eV": 0.82, "emission_peak_if_radiative_eV": 1.12, "emission_width_at_300_K_eV": 0.39}}}, "DD-RSH-CAM": {"method": {"name": "DD-RSH-CAM supercell at one k-point, with the atoms relaxed from where r²SCAN left them after a search in PBEsol, and corrected for its size, with r²SCAN's changes of energy in a larger supercell of 96 atoms", "program": "Our DFT code, after the semilocal runs in VASP 6.6.1, with our own scripts for the search, the relaxations and the size correction", "known_error": "As it's run here, against 9 measured levels of interstitials (all in Si or Ge), this method was 0.23 eV off on average, or 20% of the gap (54% at worst), and mostly too high, where guessing mid-gap is 26% off. Any that it didn't find in the gap (2) count as at its edge. That missed our pass mark, since it lacked over a fifth of the levels. It gave no value for 1 more. The tests of the method as it's run here weren't blind: the calculation, and our rules for which values count, were refined after results on those cases had been seen, though nothing was fitted to them."}, "values": {"host_band_gap_eV": 2.46, "stable_charges": [2, 1, 0, -1, -2], "transition_levels": [{"charges": "+2/+1", "above_valence_band_eV": 0.3, "below_conduction_band_eV": 2.16}, {"charges": "+1/0", "above_valence_band_eV": 0.9, "below_conduction_band_eV": 1.56}, {"charges": "0/-1", "above_valence_band_eV": 1.87, "below_conduction_band_eV": 0.59}, {"charges": "-1/-2", "above_valence_band_eV": 2.13, "below_conduction_band_eV": 0.33}], "capture_of_a_carrier": {"charge_before": 1, "captures": "electron", "zero_phonon_line_eV": 1.56, "relaxation_energy_eV": 0.39, "mean_phonon_energy_meV": 62, "huang_rhys_factor": 6.3, "classical_barrier_to_nonradiative_capture_eV": 0.86, "emission_peak_if_radiative_eV": 1.17, "emission_width_at_300_K_eV": 0.4}}}}, "formation_energy_from_the_elements_in_mid_gap": {"about": "The guest comes from its element at 0 K, and any atom that it replaces returns to its own, so no compound limits their chemical potentials. The Fermi level is in the middle of HSE06's gap, and each method has its own lowest charge there. The elements have r²SCAN's structures and magnetic orders in each method, but for weak moments and moves worth under 0.05 eV, and any change that r²SCAN found in a larger supercell is added in each. Unless it's noted otherwise, the r²SCAN and rev-vdW-DF2 values are VASP's, shifted by our DFT code's difference from it on single points in r²SCAN. The HSE06 value comes from the same code and supercells as its levels, with no dispersion forces. The rev-vdW-DF2 value comes from single points in VASP on r²SCAN's structures and spins, at each charge within 0.5 eV of the lowest in r²SCAN. HSE06's and rev-vdW-DF2's formation energies haven't been checked against measurements.", "r²SCAN": {"program": "VASP, shifted towards our DFT code", "charge": 0, "energy_eV": 4.32}, "HSE06": {"program": "our DFT code", "charge": 0, "energy_eV": 4.55, "by_charge_with_fermi_level_at_valence_band_top_eV": {"+2": 3.55, "+1": 3.75, "0": 4.55, "−1": 6.26, "−2": 8.29}}, "rev-vdW-DF2": {"program": "VASP, shifted towards our DFT code", "charge": 0, "energy_eV": 4.41}, "agreement": {"on_the_sign": "they agree", "spread_eV": 0.23, "spread_as_percent_of_the_mean_size": 5}}, "explaining_quantities": {"about": "These are for the first supercell, and the charges that came out stable, except those whose energy is only an estimate. Each functional relaxes from the last one's structure, and stops once it's predicted to gain under 8 meV more (16 in r²SCAN, after its first step), so distances may be a few hundredths of an Å off its own minimum, or still the last one's. One k-point can split bonds that should be equal, by as much as 6% for a soft centre in a narrow gap, and so a splitting of that size doesn't show a real distortion. A guest's move off its site may be false too. Orbitals are Kohn–Sham ones at the supercell's one k-point, which misses the band edges, and count from that functional's own valence-band top with no correction for the cell's charge, so they aren't transition levels. The nearest atoms needn't all be bonded.", "host_band_edges_on_r²SCAN's_structure_with_the_mean_potentials_aligned": {"r²SCAN": {"valence_band_top_eV": 0.0, "conduction_band_bottom_eV": 1.94}, "HSE06": {"valence_band_top_eV": -0.29, "conduction_band_bottom_eV": 2.02}}, "host_static_permittivity_in_r²SCAN_principal_values": [10.0, 10.0, 10.0], "r²SCAN": {"moments_and_shares": "within VASP's atomic spheres", "by_charge": {"+2": {"nearest_atoms_Å": {"P": [1.63], "Al": [2.05, 2.05, 3.29]}, "largest_move_of_a_host_atom_Å": 0.99, "the_cell's_moment_μB": 0, "highest_filled_orbital": {"eV": -0.58, "percent_on_the_guest": 0}, "lowest_empty_orbital": {"eV": 0.68, "percent_on_the_guest": 35}}, "+1": {"nearest_atoms_Å": {"P": [1.66], "Al": [1.99, 2.01, 3.31]}, "largest_move_of_a_host_atom_Å": 0.78, "the_cell's_moment_μB": 1, "moment_on_the_guest_μB": 0.29, "highest_filled_orbital": {"eV": 0.1, "percent_on_the_guest": 31}, "lowest_empty_orbital": {"eV": 0.83, "percent_on_the_guest": 24}}, "0": {"nearest_atoms_Å": {"P": [1.7, 3.33], "Al": [1.94, 1.95]}, "largest_move_of_a_host_atom_Å": 0.72, "the_cell's_moment_μB": 2, "moment_on_the_guest_μB": 0.43, "highest_filled_orbital": {"eV": 0.55, "percent_on_the_guest": 17}, "lowest_empty_orbital": {"eV": 1.76, "percent_on_the_guest": 35}}, "-1": {"nearest_atoms_Å": {"P": [1.77], "Al": [1.97, 2.04, 2.05]}, "largest_move_of_a_host_atom_Å": 1.22, "the_cell's_moment_μB": 1, "moment_on_the_guest_μB": 0.1, "highest_filled_orbital": {"eV": 0.77, "percent_on_the_guest": 13}, "lowest_empty_orbital": {"eV": 1.55, "percent_on_the_guest": 17}}, "-2": {"nearest_atoms_Å": {"P": [1.85], "Al": [1.93, 1.99, 2.0]}, "largest_move_of_a_host_atom_Å": 1.26, "the_cell's_moment_μB": 0, "highest_filled_orbital": {"eV": 1.22, "percent_on_the_guest": 18}, "lowest_empty_orbital": {"eV": 2.4, "percent_on_the_guest": 1}}}}, "HSE06": {"moments_and_shares": "Hirshfeld's and Voronoi's, in our DFT code", "by_charge": {"+2": {"nearest_atoms_Å": {"P": [1.62], "Al": [2.06, 2.06, 3.3]}, "largest_move_of_a_host_atom_Å": 0.98, "the_cell's_moment_μB": 0, "highest_filled_orbital": {"eV": -0.62, "percent_on_the_guest": 0}, "lowest_empty_orbital": {"eV": 1.17, "percent_on_the_guest": 29}}, "+1": {"nearest_atoms_Å": {"P": [1.65], "Al": [1.99, 2.01, 3.32]}, "largest_move_of_a_host_atom_Å": 0.77, "the_cell's_moment_μB": 1, "moment_on_the_guest_μB": 0.42, "highest_filled_orbital": {"eV": 0.07, "percent_on_the_guest": 26}, "lowest_empty_orbital": {"eV": 1.38, "percent_on_the_guest": 20}}, "0": {"nearest_atoms_Å": {"P": [1.7, 3.34], "Al": [1.94, 1.95]}, "largest_move_of_a_host_atom_Å": 0.72, "the_cell's_moment_μB": 2, "moment_on_the_guest_μB": 0.64, "highest_filled_orbital": {"eV": 0.52, "percent_on_the_guest": 13}, "lowest_empty_orbital": {"eV": 2.19, "percent_on_the_guest": 34}}, "-1": {"nearest_atoms_Å": {"P": [1.77], "Al": [1.97, 2.04, 2.05]}, "largest_move_of_a_host_atom_Å": 1.22, "the_cell's_moment_μB": 1, "moment_on_the_guest_μB": 0.16, "highest_filled_orbital": {"eV": 0.74, "percent_on_the_guest": 12}, "lowest_empty_orbital": {"eV": 1.99, "percent_on_the_guest": 13}}, "-2": {"nearest_atoms_Å": {"P": [1.85], "Al": [1.93, 1.98, 1.99]}, "largest_move_of_a_host_atom_Å": 1.25, "the_cell's_moment_μB": 0, "highest_filled_orbital": {"eV": 1.21, "percent_on_the_guest": 14}, "lowest_empty_orbital": {"eV": 2.81, "percent_on_the_guest": 1}}}}, "DD-RSH-CAM": {"moments_and_shares": "Hirshfeld's and Voronoi's, in our DFT code", "by_charge": {"+2": {"nearest_atoms_Å": {"P": [1.62], "Al": [2.05, 2.06, 3.31]}, "largest_move_of_a_host_atom_Å": 0.98, "the_cell's_moment_μB": 0, "highest_filled_orbital": {"eV": -0.62, "percent_on_the_guest": 0}, "lowest_empty_orbital": {"eV": 1.4, "percent_on_the_guest": 25}}, "+1": {"nearest_atoms_Å": {"P": [1.65, 3.32], "Al": [1.99, 2.01]}, "largest_move_of_a_host_atom_Å": 0.77, "the_cell's_moment_μB": 1, "moment_on_the_guest_μB": 0.43, "highest_filled_orbital": {"eV": 0.07, "percent_on_the_guest": 26}, "lowest_empty_orbital": {"eV": 1.58, "percent_on_the_guest": 19}}, "0": {"nearest_atoms_Å": {"P": [1.7, 3.33], "Al": [1.94, 1.95]}, "largest_move_of_a_host_atom_Å": 0.72, "the_cell's_moment_μB": 2, "moment_on_the_guest_μB": 0.65, "highest_filled_orbital": {"eV": 0.53, "percent_on_the_guest": 12}, "lowest_empty_orbital": {"eV": 2.42, "percent_on_the_guest": 13}}, "-1": {"nearest_atoms_Å": {"P": [1.76], "Al": [1.97, 2.04, 2.05]}, "largest_move_of_a_host_atom_Å": 1.22, "the_cell's_moment_μB": 1, "moment_on_the_guest_μB": 0.16, "highest_filled_orbital": {"eV": 0.77, "percent_on_the_guest": 12}, "lowest_empty_orbital": {"eV": 2.18, "percent_on_the_guest": 12}}, "-2": {"nearest_atoms_Å": {"P": [1.84], "Al": [1.93, 1.98, 1.99]}, "largest_move_of_a_host_atom_Å": 1.26, "the_cell's_moment_μB": 0, "highest_filled_orbital": {"eV": 1.21, "percent_on_the_guest": 14}, "lowest_empty_orbital": {"eV": 2.98, "percent_on_the_guest": 1}}}}}, "structure": {"host": {"relaxed_in": "r²SCAN", "relaxed_by": "our DFT code", "cell": {"a": 5.473}, "sites": [["Ga", "1a", 0, 0, 0], ["Al", "3c", 0, 0.5, 0.5], ["P", "4e", 0.2502, 0.2502, 0.2502]], "starting_structure": "an ordered model of a disordered alloy, made by putting other elements into a structure from the Materials Project or the Crystallography Open Database and relaxing it with the learned potential PET-OMat"}, "defect_in_r²SCAN": {"supercell_vectors_Å": [[-5.473, -5.473, 5.473], [-5.473, 5.473, 5.473], [-5.473, 0.0, -10.945]], "the_16_nearest_atoms_from_the_guest_by_charge_Å": {"+2": [["P", -0.03, -0.01, -1.63], ["Al", 1.31, -1.32, 0.86], ["Al", -1.33, 1.32, 0.85], ["Al", 1.68, 1.66, -2.3], ["Ga", -1.74, -1.72, -2.35], ["P", -0.05, -2.75, 2.12], ["P", 2.74, 0.02, 2.14], ["P", 0.0, 2.74, 2.14], ["P", -2.78, -0.03, 2.12], ["P", 2.64, -2.68, -0.6], ["P", -2.68, 2.64, -0.63], ["P", 2.75, 2.75, -0.58], ["Ga", -1.38, -1.35, 3.5], ["Al", 1.37, 1.38, 3.5], ["P", -2.81, -2.79, -0.62], ["Al", -1.33, -4.11, 0.69]], "+1": [["P", 0.13, 0.05, 1.65], ["Al", -1.25, -1.36, -0.72], ["Al", 1.31, 1.37, -0.68], ["Al", -1.46, 1.62, 2.49], ["P", -2.71, 0.01, -1.94], ["P", 2.79, 0.0, -1.9], ["Ga", 1.56, -1.63, 2.56], ["P", 0.1, -2.8, -1.95], ["P", 0.04, 2.82, -1.97], ["Al", -1.32, 1.39, -3.27], ["P", -2.59, -2.67, 0.8], ["Ga", 1.44, -1.37, -3.28], ["P", 2.66, 2.65, 0.87], ["P", -2.65, 2.74, 0.83], ["P", 2.77, -2.74, 0.9], ["Al", -4.04, 1.35, -0.52]], "0": [["P", 0.15, 1.69, 0.08], ["Al", -1.29, -0.6, -1.32], ["Al", 1.33, -0.6, 1.3], ["P", -2.77, -1.85, 0.0], ["Al", -1.45, 2.62, 1.49], ["P", 0.02, -1.83, 2.8], ["P", 0.05, -1.82, -2.8], ["P", 2.83, -1.83, -0.02], ["Ga", 1.55, 2.63, -1.52], ["Al", -1.35, -3.14, 1.38], ["Ga", 1.43, -3.14, -1.41], ["P", -2.61, 0.95, -2.65], ["P", 2.68, 0.94, 2.63], ["P", -2.64, 0.99, 2.69], ["P", 2.73, 0.99, -2.72], ["Al", -4.05, -0.34, 1.29]], "-1": [["P", -1.24, -0.17, -1.26], ["Al", 0.91, -1.49, 0.92], ["Al", -1.48, 1.02, 0.95], ["Al", 0.95, 1.02, -1.51], ["P", 2.37, -0.34, 2.38], ["P", 2.41, 2.47, -0.37], ["P", -0.33, 2.47, 2.41], ["Ga", -2.04, -2.1, -2.04], ["P", -0.39, -3.02, 2.26], ["P", 2.28, -3.02, -0.38], ["P", -3.05, -0.3, 2.26], ["P", 2.29, -0.31, -3.04], ["P", -3.06, 2.38, -0.34], ["P", -0.32, 2.39, -3.08], ["Al", 3.71, 1.03, 0.98], ["Al", 1.02, 1.06, 3.73]], "-2": [["P", -1.3, -0.17, -1.3], ["Al", 0.88, -1.48, 0.88], ["Al", -1.51, 0.94, 0.88], ["Al", 0.86, 0.92, -1.55], ["P", 2.36, -0.36, 2.35], ["P", 2.36, 2.42, -0.44], ["P", -0.38, 2.44, 2.36], ["Ga", -2.03, -2.1, -2.07], ["P", -0.41, -3.05, 2.23], ["P", -3.08, -0.32, 2.22], ["P", 2.26, -3.04, -0.4], ["P", 2.27, -0.34, -3.07], ["Al", 3.66, 1.01, 0.93], ["P", -3.08, 2.39, -0.36], ["P", -0.33, 2.39, -3.12], ["Al", 0.99, 1.04, 3.69]]}}}, "notes": {"on all the methods": ["Charges from +4 to −2 were calculated, in a supercell of 48 atoms whose images lie 9.5 Å apart. There, at one mean-value k-point, away from Γ, VASP relaxed 204 defect structures with PBEsol, and then, with r²SCAN, the best at each charge that the defect held. A relaxation stops, often at its first step in the second functional, once it is predicted to gain under 4 meV more in the first or 8 meV in the second (16 after its first step), and that gain is counted. One that runs out of steps may have up to 50 meV left. The size correction (after Kumagai and Oba) uses a static permittivity of 10.0. Of the structures in PBEsol, 120 began from random places, at charges of +2, +1, 0, −1 and −2. An earlier best structure at each such charge was also relaxed further in PBEsol, towards a tolerance of 0.2 meV. Where PBEsol left other forms near the best there, the lowest few were relaxed in r²SCAN too. Last, twelve in PBEsol began from the best structure of a nearby charge. That stage, with its finds carried to nearby charges, lowered the first supercell's own state by 0.11 eV at +2. Since the first supercell's size can decide between close structures, one more of them, at a charge of −1, was relaxed in r²SCAN in a larger one too. No clearly lower state came of that.", "Only its likeliest places and some random ones were calculated, so a lower one may have been missed.", "A guest that takes a host atom's site, and leaves that atom between the others, can count as this defect too, but the search often misses such forms. The values aren't compared with those of the two as separate defects, which may cost less.", "Only the nearest neighbours are listed, so longer bonds may be left out.", "Every value leaves out spin–orbit coupling, which in r²SCAN narrows the host's gap by 0.02 eV (1%).", "The host was relaxed with its symmetry kept. On a coarser k-mesh that both codes took, VASP's gap with the supercell's PAW files differs from our DFT code's in HSE06 by +0.003 eV (+0.1%), and in DD-RSH-CAM by +0.009 eV (+0.4%).", "DD-RSH-CAM's share of exact exchange comes from the electronic permittivity in r²SCAN, and wasn't made self-consistent. Fitted to the screening in the random-phase approximation on r²SCAN's bands, its inverse range is 1.24 Å⁻¹.", "The search can still miss a lower structure. In 91 settled defects of a random sample, twelve further random starting structures at each charge that they held lowered the least energy at some Fermi level by over 0.1 eV in 11, in r²SCAN's first supercell. The median of those falls was 0.4 eV (17% of the gap), and the largest 1.9 eV. Counting unstable charges too, 27 of 424 states fell by over 0.1 eV. This record's search had one more round than was tested there, and how often that still misses a structure wasn't measured.", "At a charge of +2, the search's last stage replaced its earlier state, for a gain of under 0.5 eV. That earlier state could still be the lower in a larger supercell or a hybrid.", "To scale any error here, 0.1 eV is 4.3% of this crystal's gap in HSE06. The tests and other runs of ours that the methods' notes cite mostly used earlier builds of the programs."], "on r²SCAN": ["Aligned by the mean electrostatic potential, HSE06's valence-band top lies 0.29 eV below r²SCAN's, and its conduction-band bottom 0.08 eV above r²SCAN's, whose gap is 1.94 eV with the supercell's settings. Unless it is said below, a deep level stays put while those edges move, so its depth changes by that edge's shift.", "With r²SCAN, VASP also relaxed the states that are stable or nearly so in a larger supercell, of 96 atoms whose images lie 13.4 Å apart, and corrected them likewise. That changed their energies by −0.05 eV at +2, +0.02 eV at +1, +0.07 eV at 0, +0.08 eV at −1 and +0.04 eV at −2. The results include those changes, while the structures and the relaxation that follows a capture are the first cell's. Any other charge takes the change of the nearest one that was repeated. Counting from the valence-band top, the first cell alone gave (+2/+1) at 0.15 eV; (+1/0) at 0.78 eV; (0/−1) at 1.84 eV; (−1/−2) at 2.12 eV.", "At a charge of +2, it has 1 P at 1.63 Å, and one P atom has moved 1.0 Å away from it. At a charge of +1, with one unpaired electron and 54% of the atoms' spin on one C, it has 1 P at 1.66 Å and 2 Al at 2.00 Å, and one P atom has moved 0.8 Å away from it. At a charge of 0, with two unpaired electrons and 73% of the atoms' spin on one C and one P, it has 1 P at 1.70 Å and 2 Al at 1.95 Å, and one P atom has moved 0.7 Å away from it. At a charge of −1, with one unpaired electron and 72% of the atoms' spin on one P and one C, it has 1 P at 1.77 Å and 3 Al at 1.97 to 2.05 Å, and one P atom has moved 1.2 Å away from it. At a charge of −2, it has 1 P at 1.85 Å and 3 Al at 1.93 to 2.00 Å, and one P atom has moved 1.3 Å away from it.", "Of that relaxation, 0.05 eV is the correction for the cell's size, mostly for the ions' polarisation beyond it. The motion and its forces are only those within the cell. By the forces that set off that motion, the phonons' mean energy is 58 meV, and so the Huang–Rhys factor is 6.1. That makes the band 0.34 eV wide at half its height in the cold, and 0.37 eV at 300 K. The two states' parabolas cross 0.90 eV up, which is the classical barrier to capture without light. Any error in HSE06's gap passes into these energies. Stiff modes rule the phonons' mean energy, so the Huang–Rhys factor is a lower bound. In our tests of an earlier version of this method in GaN, emission peaks were 0.15 to 0.9 eV too low, or 4 to 26% of its gap.", "That near the valence-band top, and at so high a charge, (+2/+1) may not lie in the gap at all, given the error of the correction for the cell's size. That near the conduction-band bottom, and at so high a charge, (−1/−2) may not lie in the gap at all, given the error of the correction for the cell's size.", "At a charge of +4 and +3, where it isn't stable, the last carriers may be the band's own, which only so small a cell holds near the defect. The size correction reaches 2.5 eV in the first supercell, so the energy at a charge of +4 is less sure. The level (+2/+1) lies inside r²SCAN's own valence band, and would leave the gap if it moved with that edge to HSE06's. The charge −1 is stable by only 0.11 eV, which is within this method's error, so it may not be stable at all.", "The chemical potentials rest on energies at 0 K in r²SCAN, by our DFT code, of the elements, the host and any competing phases, each relaxed within its symmetry and searched for lower magnetic states in small cells. Those phases were picked from lists of known and predicted crystals by earlier calculations and learned potentials' estimates, so one may have been missed. Unmeasured cells that seem to be only the host with a little of the guest weren't counted."], "on HSE06": ["Our DFT code then relaxed the perfect cell and eight of the defect's structures in HSE06, on the same lattice. The perfect cell's atoms hardly moved. The valence-band top and the gap of 2.31 eV are HSE06's by our DFT code for the crystal's own cell, whose atoms were relaxed likewise, but on a k-mesh and with its symmetry kept. That hardly changed the gap.", "At each structure's end our DFT code searched for a lower electronic state, with the net spin free. The atoms were held in that search, so it can miss a state that is lower only once they have moved. For the states that count it found none more than 0.03 eV lower.", "With r²SCAN, VASP also relaxed the states that are stable or nearly so in a larger supercell, of 96 atoms whose images lie 13.4 Å apart, and corrected them likewise. That changed their energies by −0.05 eV at +2, +0.02 eV at +1, +0.07 eV at 0, +0.08 eV at −1 and +0.04 eV at −2. HSE06 wasn't run in that cell, and its energies at those charges are given the same changes. Any other charge takes the change of the nearest one that was repeated.", "As the Fermi level rises through the gap, the defect's charge goes from +2 to +1, then 0, then −1, then −2. (+2/+1) lies 0.19 eV above the valence-band top and 2.11 eV below the conduction-band bottom. (+1/0) lies 0.81 eV above the valence-band top and 1.50 eV below the conduction-band bottom. (0/−1) lies 1.70 eV above the valence-band top and 0.60 eV below the conduction-band bottom. (−1/−2) lies 2.03 eV above the valence-band top and 0.28 eV below the conduction-band bottom.", "Counting from the valence-band top, the study from r²SCAN's energies, in the same gap, has (+2/+1) at 0.22 eV; (+1/0) at 0.83 eV; (0/−1) at 1.86 eV; (−1/−2) at 2.07 eV.", "At a charge of +2, it has 1 P at 1.62 Å, and one P atom has moved 1.0 Å away from it. At a charge of +1, with one unpaired electron and 62% of the atoms' spin on one C and one P, it has 1 P at 1.65 Å and 2 Al at 2.00 Å, and one P atom has moved 0.8 Å away from it. At a charge of 0, with two unpaired electrons and 63% of the atoms' spin on one C and one P, it has 1 P at 1.70 Å and 2 Al at 1.95 Å, and one P atom has moved 0.7 Å away from it. At a charge of −1, with one unpaired electron and 56% of the atoms' spin on one P and one C, it has 1 P at 1.77 Å and 3 Al at 1.97 to 2.05 Å, and one P atom has moved 1.2 Å away from it. At a charge of −2, it has 1 P at 1.85 Å and 3 Al at 1.93 to 1.99 Å, and one P atom has moved 1.3 Å away from it.", "At a charge of +4 it can rearrange, but the best such structure that was found misses being stable by 0.62 eV where it comes nearest: it has 3 P at 1.80 Å.", "The defect's own relaxation in HSE06 gained 0.02 eV at +4, 0.01 eV at +3, 0.02 eV at +2, 0.01 eV at +1, 0.00 eV at 0, 0.01 eV at −1 and 0.01 eV at −2.", "At a charge of +1 the defect can capture an electron from the conduction-band bottom, which frees 1.50 eV. Of that relaxation, 0.05 eV is the correction for the cell's size, mostly for the ions' polarisation beyond it. The motion and its forces are only those within the cell. By the forces that set off that motion, the phonons' mean energy is 61 meV, and so the Huang–Rhys factor is 6.3. That makes the band 0.36 eV wide at half its height in the cold, and 0.39 eV at 300 K. The two states' parabolas cross 0.82 eV up, which is the classical barrier to capture without light. Any error in HSE06's gap passes into these energies. Stiff modes rule the phonons' mean energy, so the Huang–Rhys factor is a lower bound. This hybrid's light, as it's calculated here, wasn't checked against measurement.", "That near the valence-band top, and at so high a charge, (+2/+1) may not lie in the gap at all, given the error of the correction for the cell's size. That near the conduction-band bottom, and at so high a charge, (−1/−2) may not lie in the gap at all, given the error of the correction for the cell's size.", "The search can miss holes that are trapped on separate anions, and the hybrid was given a further start for them only where its notes say so, on one choice of atoms. So a state with several holes may lie lower than any here, by some tenths of an eV or more, which would move or add levels on the valence band's side."], "on DD-RSH-CAM": ["Our DFT code then relaxed the perfect cell and eight of the defect's structures in DD-RSH-CAM, on the same lattice. The perfect cell's atoms moved by up to 0.01 Å, which gained 0.01 eV, and the defect's structures were given the same moves beforehand. The valence-band top and the gap of 2.46 eV are DD-RSH-CAM's by our DFT code for the crystal's own cell, whose atoms were relaxed likewise, but on a k-mesh and with its symmetry kept. That widened the gap by 0.01 eV. DD-RSH-CAM's share of exact exchange falls from 100% at short range to 13% at long range, which is the inverse of the crystal's electronic permittivity, and is half way between at 0.4 Å.", "At each structure's end our DFT code searched for a lower electronic state, with the net spin free. The atoms were held in that search, so it can miss a state that is lower only once they have moved. For the states that count it found none more than 0.03 eV lower.", "With r²SCAN, VASP also relaxed the states that are stable or nearly so in a larger supercell, of 96 atoms whose images lie 13.4 Å apart, and corrected them likewise. That changed their energies by −0.05 eV at +2, +0.02 eV at +1, +0.07 eV at 0, +0.08 eV at −1 and +0.04 eV at −2. DD-RSH-CAM wasn't run in that cell, and its energies at those charges are given the same changes. Any other charge takes the change of the nearest one that was repeated.", "As the Fermi level rises through the gap, the defect's charge goes from +2 to +1, then 0, then −1, then −2. (+2/+1) lies 0.30 eV above the valence-band top and 2.16 eV below the conduction-band bottom. (+1/0) lies 0.90 eV above the valence-band top and 1.56 eV below the conduction-band bottom. (0/−1) lies 1.87 eV above the valence-band top and 0.59 eV below the conduction-band bottom. (−1/−2) lies 2.13 eV above the valence-band top and 0.33 eV below the conduction-band bottom.", "Counting from the valence-band top, the study from r²SCAN's energies, in HSE06's gap of 2.3 eV, has (+2/+1) at 0.22 eV; (+1/0) at 0.83 eV; (0/−1) at 1.86 eV; (−1/−2) at 2.07 eV.", "At a charge of +2, it has 1 P at 1.62 Å, and one P atom has moved 1.0 Å away from it. At a charge of +1, with one unpaired electron and 62% of the atoms' spin on one C and one P, it has 1 P at 1.65 Å and 1 Al at 1.99 Å, and one P atom has moved 0.8 Å away from it. At a charge of 0, with two unpaired electrons and 63% of the atoms' spin on one C and one P, it has 1 P at 1.70 Å and 2 Al at 1.95 Å, and one P atom has moved 0.7 Å away from it. At a charge of −1, with one unpaired electron and 56% of the atoms' spin on one P and one C, it has 1 P at 1.76 Å and 3 Al at 1.97 to 2.05 Å, and one P atom has moved 1.2 Å away from it. At a charge of −2, it has 1 P at 1.84 Å and 3 Al at 1.93 to 1.99 Å, and one P atom has moved 1.3 Å away from it.", "At a charge of +4 it can rearrange, but the best such structure that was found misses being stable by 0.47 eV where it comes nearest: it has 3 P at 1.80 Å.", "The defect's own relaxation in DD-RSH-CAM gained 0.01 eV at +4, 0.01 eV at +3, 0.01 eV at +2, 0.01 eV at +1, 0.00 eV at 0, 0.01 eV at −1 and 0.01 eV at −2.", "At a charge of +1 the defect can capture an electron from the conduction-band bottom, which frees 1.56 eV. The atoms then move, by 2.1 amu^½ Å in mass-weighted distance, and give 0.39 eV to phonons, so the emission peaks at 1.17 eV. Of that relaxation, 0.05 eV is the correction for the cell's size, mostly for the ions' polarisation beyond it. The motion and its forces are only those within the cell. By the forces that set off that motion, the phonons' mean energy is 62 meV, and so the Huang–Rhys factor is 6.3. That makes the band 0.37 eV wide at half its height in the cold, and 0.40 eV at 300 K. The two states' parabolas cross 0.86 eV up, which is the classical barrier to capture without light. Any error in DD-RSH-CAM's gap passes into these energies. Stiff modes rule the phonons' mean energy, so the Huang–Rhys factor is a lower bound. This hybrid's light, as it's calculated here, wasn't checked against measurement.", "The search can miss holes that are trapped on separate anions, and the hybrid was given a further start for them only where its notes say so, on one choice of atoms. So a state with several holes may lie lower than any here, by some tenths of an eV or more, which would move or add levels on the valence band's side."]}, "run_times": ["HSE06 single point, with a search for lower states, in our DFT code, 2 runs (48 to 49 atoms): 159 to 295 s each on 8 vCPUs (Intel Xeon).", "HSE06 relaxation, with a search for lower states, in our DFT code, 10 runs (48 to 49 atoms): 117 to 535 s each on 8 vCPUs (AMD EPYC, Intel Xeon).", "HSE06 band edges of the host in our DFT code, 2 runs (8 atoms): 9 to 33 s each on 16 vCPUs (AMD EPYC, Intel Xeon).", "HSE06 relaxation of the host's own cell in our DFT code (8 atoms): 13 s on 8 vCPUs (AMD EPYC).", "DD-RSH-CAM single point, with a search for lower states, in our DFT code, 2 runs (48 to 49 atoms): 145 to 206 s each on 8 vCPUs (AMD EPYC, Intel Xeon).", "DD-RSH-CAM relaxation, with a search for lower states, in our DFT code, 10 runs (48 to 49 atoms): 138 to 1,115 s each on 8 vCPUs (AMD EPYC, Intel Xeon).", "DD-RSH-CAM band edges of the host in our DFT code, 2 runs (8 atoms): 9 to 14 s each on 16 vCPUs (AMD EPYC).", "DD-RSH-CAM relaxation of the host's own cell in our DFT code (8 atoms): 17 s on 8 vCPUs (AMD EPYC).", "HSE06 single point of a reference in our DFT code (4 atoms): 16 s on 8 vCPUs (AMD EPYC).", "r²SCAN single point, with a search for lower states, in our DFT code, 6 runs (48 to 49 atoms): 32 to 73 s each on 8 vCPUs (AMD EPYC, Intel Xeon).", "r²SCAN single point of a reference in our DFT code (4 atoms): 4 s on 8 vCPUs (AMD EPYC).", "G₀W₀ of the host in our DFT code (8 atoms): 8 s on 16 vCPUs (AMD EPYC).", "G₀W₀ of a doped supercell in our DFT code, 2 runs (49 atoms): 30 to 40 s each on 16 vCPUs (AMD EPYC)."]}